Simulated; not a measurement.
{"series": "the vacancy at site 52 in a stack of HfO₂/SiO₂ on Si(001), and in stacks of the same bonding, by the channel's share of Ge", "what_changes": "the channel's share of Ge", "about": "These values are gathered from the members' own records, and the series may have further members that aren't given here. A pair of members is compared in the methods that have both. The methods disagree on it if two put it in opposite orders, each by more than any stated margin, and it's otherwise too close to tell if one is within that margin. Signs are counted likewise. A percentage is null where the mean size is within the margin. Agreement between methods doesn't show that they're right.", "quantities": [{"quantity": "the level +2/+1, in eV over the valence edge that each member names", "methods_and_checks": ["Plane-wave PAW DFT, with waves that fade out about a cutoff of 510 eV and end at 561, the one k-point (¼, ¼, ¼) and 0.01 eV of Gaussian smearing. The meta-GGA r²SCAN and the screened hybrid HSE06 each relaxed all the atoms, at a fixed lattice. Each cell is a periodic stack of 200 to 350 atoms or so, and a charge's images are corrected for in a model of layered dielectrics. Each charge has the lowest form that a search found near that site with the charge kept at the defect. Where a level lies outside the stack's gap, one of its charges is only metastable, and may lie several eV over a form that gives its carrier to the bands. A layer's band edges are calculated apart, in the same functional on a k-mesh, and lined up by the potential at its inner atoms. They are the bulk material's, and lack a thin layer's confinement, though a monolayer's are those of the lone sheet. A crystal's have r²SCAN's shift from spin–orbit coupling, which nothing else has, and a glass's lie in the tails of its bands. Against 10 measured levels of dangling bonds at Si and SiC under SiO₂, HSE06 was 0.58 eV off on average (28% of the gap). That failed our check, as it did no better between like cases than predicting no change. On Si its +1/0 levels were on average 0.31 eV too low (28%), and its 0/−1 levels 0.13 eV too high (12%). On SiC those of a C adatom over a second-layer C, which may not be the measured centre, were 2.01 eV too high (62%). Against 46 measured levels of main-group defects in bulk crystals, placed in the middle of such stacks' channels, HSE06 gave a value for 43, and was 0.13 eV off on average (7% of the gap). That missed our marks, but beat predicting no change between like cases. Against 24 measured levels of transition metals placed likewise, HSE06 was 0.18 eV off on average (13% of the gap). That passed our check. Against 9 measured levels in insulators, which are less surely assigned, HSE06 gave a value for 7, and was 0.54 eV off on average (8% of the insulator's calculated gap), mostly too low. That missed our marks, but beat predicting no change between like cases. Against 36 measured valence offsets at insulators, HSE06 was 0.73 eV off on average (36% of their size), mostly too low. That missed our marks, but beat predicting no change between like cases. HSE06's isotropic hyperfine couplings were a median of 22% from 9 measured ones. That missed our marks, but beat predicting no change between like cases."], "members": [{"member": "0%: a vacancy of Si, 7.2 Å into the Si from interface 1, the upper (001) face of Si under SiO₂ (at Si52, which was bonded to four Si), from the valence edge of Si", "note": "In r²SCAN charge +2 lies 0.14 eV lower, by its relaxation alone, once the defect has moved to a site nearby, which isn't counted here. In r²SCAN charge +1 lies 0.13 eV lower, by its relaxation alone, once the defect has moved to a site nearby, which isn't counted here. In r²SCAN charge 0 lies 0.10 eV lower, by its relaxation alone, once the defect has moved to a site nearby, which isn't counted here. In HSE06's charge −1 a neighbouring Si has moved into the vacant site and left its own, which makes another defect. So a level between such a charge and another joins two different defects.", "HSE06": -0.12, "HISS": -0.03, "r²SCAN": -0.3}, {"member": "25%: a vacancy of Si, 7.3 Å into the Si₀.₇₅Ge₀.₂₅ from interface 1, the upper (001) face of Si₀.₇₅Ge₀.₂₅ under SiO₂ (at Si52, which was bonded to two Ge and two Si), from the valence edge of Si₀.₇₅Ge₀.₂₅", "note": "In r²SCAN charge +1 lies 0.10 eV lower, by its relaxation alone, once the defect has moved to a site nearby, which isn't counted here. A cell of twice the area moves HSE06's energy of charge +1 by +0.18 eV, 0 by +0.19 eV, −1 by +0.17 eV and −2 by +0.34 eV, so the values aren't converged to better than that.", "HSE06": -0.33, "HISS": -0.25, "TASK": -0.57, "r²SCAN": -0.48}]}, {"quantity": "the level +1/0, in eV over the valence edge that each member names", "methods_and_checks": ["Plane-wave PAW DFT, with waves that fade out about a cutoff of 510 eV and end at 561, the one k-point (¼, ¼, ¼) and 0.01 eV of Gaussian smearing. The meta-GGA r²SCAN and the screened hybrid HSE06 each relaxed all the atoms, at a fixed lattice. Each cell is a periodic stack of 200 to 350 atoms or so, and a charge's images are corrected for in a model of layered dielectrics. Each charge has the lowest form that a search found near that site with the charge kept at the defect. Where a level lies outside the stack's gap, one of its charges is only metastable, and may lie several eV over a form that gives its carrier to the bands. A layer's band edges are calculated apart, in the same functional on a k-mesh, and lined up by the potential at its inner atoms. They are the bulk material's, and lack a thin layer's confinement, though a monolayer's are those of the lone sheet. A crystal's have r²SCAN's shift from spin–orbit coupling, which nothing else has, and a glass's lie in the tails of its bands. Against 10 measured levels of dangling bonds at Si and SiC under SiO₂, HSE06 was 0.58 eV off on average (28% of the gap). That failed our check, as it did no better between like cases than predicting no change. On Si its +1/0 levels were on average 0.31 eV too low (28%), and its 0/−1 levels 0.13 eV too high (12%). On SiC those of a C adatom over a second-layer C, which may not be the measured centre, were 2.01 eV too high (62%). Against 46 measured levels of main-group defects in bulk crystals, placed in the middle of such stacks' channels, HSE06 gave a value for 43, and was 0.13 eV off on average (7% of the gap). That missed our marks, but beat predicting no change between like cases. Against 24 measured levels of transition metals placed likewise, HSE06 was 0.18 eV off on average (13% of the gap). That passed our check. Against 9 measured levels in insulators, which are less surely assigned, HSE06 gave a value for 7, and was 0.54 eV off on average (8% of the insulator's calculated gap), mostly too low. That missed our marks, but beat predicting no change between like cases. Against 36 measured valence offsets at insulators, HSE06 was 0.73 eV off on average (36% of their size), mostly too low. That missed our marks, but beat predicting no change between like cases. HSE06's isotropic hyperfine couplings were a median of 22% from 9 measured ones. That missed our marks, but beat predicting no change between like cases."], "members": [{"member": "0%: a vacancy of Si, 7.2 Å into the Si from interface 1, the upper (001) face of Si under SiO₂ (at Si52, which was bonded to four Si), from the valence edge of Si", "note": "In r²SCAN charge +2 lies 0.14 eV lower, by its relaxation alone, once the defect has moved to a site nearby, which isn't counted here. In r²SCAN charge +1 lies 0.13 eV lower, by its relaxation alone, once the defect has moved to a site nearby, which isn't counted here. In r²SCAN charge 0 lies 0.10 eV lower, by its relaxation alone, once the defect has moved to a site nearby, which isn't counted here. In HSE06's charge −1 a neighbouring Si has moved into the vacant site and left its own, which makes another defect. So a level between such a charge and another joins two different defects.", "TASK": 0.02, "r²SCAN": 0.09}, {"member": "25%: a vacancy of Si, 7.3 Å into the Si₀.₇₅Ge₀.₂₅ from interface 1, the upper (001) face of Si₀.₇₅Ge₀.₂₅ under SiO₂ (at Si52, which was bonded to two Ge and two Si), from the valence edge of Si₀.₇₅Ge₀.₂₅", "note": "In r²SCAN charge +1 lies 0.10 eV lower, by its relaxation alone, once the defect has moved to a site nearby, which isn't counted here. A cell of twice the area moves HSE06's energy of charge +1 by +0.18 eV, 0 by +0.19 eV, −1 by +0.17 eV and −2 by +0.34 eV, so the values aren't converged to better than that.", "HSE06": -0.01, "HISS": 0.08, "TASK": -0.18, "r²SCAN": -0.16}, {"member": "50%: a vacancy of Si, 7.4 Å into the Si₀.₅Ge₀.₅ from interface 1, the upper (001) face of Si₀.₅Ge₀.₅ under SiO₂ (at Si52, which was bonded to four Si), from the valence edge of Si₀.₅Ge₀.₅", "note": "In HSE06 these two charges are never the lowest together. In HSE06's charge +1 and −2 every held start rebonded, so that the defect left the site at which it was made, or spread into the glass. A level to a charge that stayed includes that rearrangement, which needn't be undone when the carrier returns. In r²SCAN charge 0 lies 0.61 eV lower, by its relaxation alone, once the defect has moved to a site nearby, which isn't counted here. In r²SCAN charge −1 lies 1.11 eV lower, by its relaxation alone, once the defect has moved to a site nearby, which isn't counted here. In HSE06's charge +1 the defect's rebonding has left Si74 short of a bond, about 6 Å away and 3.6 Å into the Si₀.₅Ge₀.₅ from interface 1, the upper (001) face of Si₀.₅Ge₀.₅ under SiO₂. In HSE06's charge +1 the defect's rebonding has left Ge79 short of a bond, about 5 Å away and 3.2 Å into the Si₀.₅Ge₀.₅ from interface 1, the upper (001) face of Si₀.₅Ge₀.₅ under SiO₂. In HSE06's charge −2 the defect's rebonding has left Ge50 short of a bond, about 5 Å away and 7.3 Å into the Si₀.₅Ge₀.₅ from interface 1, the upper (001) face of Si₀.₅Ge₀.₅ under SiO₂. In HSE06's charge −2 the defect's rebonding has left Ge69 short of a bond, about 6 Å away and 4.6 Å into the Si₀.₅Ge₀.₅ from interface 1, the upper (001) face of Si₀.₅Ge₀.₅ under SiO₂. A carrier on such an atom counts as staying at the defect, but the place given and the model of the images don't follow it there. A cell of twice the area moves HSE06's energy of charge +1 by +0.25 eV and −1 by +0.17 eV, so the values aren't converged to better than that.", "HSE06": 1.03, "HISS": 1.14, "TASK": 0.99, "r²SCAN": 0.86}]}, {"quantity": "the level 0/−1, in eV over the valence edge that each member names", "methods_and_checks": ["Plane-wave PAW DFT, with waves that fade out about a cutoff of 510 eV and end at 561, the one k-point (¼, ¼, ¼) and 0.01 eV of Gaussian smearing. The meta-GGA r²SCAN and the screened hybrid HSE06 each relaxed all the atoms, at a fixed lattice. Each cell is a periodic stack of 200 to 350 atoms or so, and a charge's images are corrected for in a model of layered dielectrics. Each charge has the lowest form that a search found near that site with the charge kept at the defect. Where a level lies outside the stack's gap, one of its charges is only metastable, and may lie several eV over a form that gives its carrier to the bands. A layer's band edges are calculated apart, in the same functional on a k-mesh, and lined up by the potential at its inner atoms. They are the bulk material's, and lack a thin layer's confinement, though a monolayer's are those of the lone sheet. A crystal's have r²SCAN's shift from spin–orbit coupling, which nothing else has, and a glass's lie in the tails of its bands. Against 10 measured levels of dangling bonds at Si and SiC under SiO₂, HSE06 was 0.58 eV off on average (28% of the gap). That failed our check, as it did no better between like cases than predicting no change. On Si its +1/0 levels were on average 0.31 eV too low (28%), and its 0/−1 levels 0.13 eV too high (12%). On SiC those of a C adatom over a second-layer C, which may not be the measured centre, were 2.01 eV too high (62%). Against 46 measured levels of main-group defects in bulk crystals, placed in the middle of such stacks' channels, HSE06 gave a value for 43, and was 0.13 eV off on average (7% of the gap). That missed our marks, but beat predicting no change between like cases. Against 24 measured levels of transition metals placed likewise, HSE06 was 0.18 eV off on average (13% of the gap). That passed our check. Against 9 measured levels in insulators, which are less surely assigned, HSE06 gave a value for 7, and was 0.54 eV off on average (8% of the insulator's calculated gap), mostly too low. That missed our marks, but beat predicting no change between like cases. Against 36 measured valence offsets at insulators, HSE06 was 0.73 eV off on average (36% of their size), mostly too low. That missed our marks, but beat predicting no change between like cases. HSE06's isotropic hyperfine couplings were a median of 22% from 9 measured ones. That missed our marks, but beat predicting no change between like cases."], "members": [{"member": "0%: a vacancy of Si, 7.2 Å into the Si from interface 1, the upper (001) face of Si under SiO₂ (at Si52, which was bonded to four Si), from the valence edge of Si", "note": "In r²SCAN charge +2 lies 0.14 eV lower, by its relaxation alone, once the defect has moved to a site nearby, which isn't counted here. In r²SCAN charge +1 lies 0.13 eV lower, by its relaxation alone, once the defect has moved to a site nearby, which isn't counted here. In r²SCAN charge 0 lies 0.10 eV lower, by its relaxation alone, once the defect has moved to a site nearby, which isn't counted here. In HSE06's charge −1 a neighbouring Si has moved into the vacant site and left its own, which makes another defect. So a level between such a charge and another joins two different defects.", "HSE06": 0.52, "HISS": 0.69, "TASK": 0.38, "r²SCAN": 0.36}, {"member": "25%: a vacancy of Si, 7.3 Å into the Si₀.₇₅Ge₀.₂₅ from interface 1, the upper (001) face of Si₀.₇₅Ge₀.₂₅ under SiO₂ (at Si52, which was bonded to two Ge and two Si), from the valence edge of Si₀.₇₅Ge₀.₂₅", "note": "In r²SCAN charge +1 lies 0.10 eV lower, by its relaxation alone, once the defect has moved to a site nearby, which isn't counted here. A cell of twice the area moves HSE06's energy of charge +1 by +0.18 eV, 0 by +0.19 eV, −1 by +0.17 eV and −2 by +0.34 eV, so the values aren't converged to better than that.", "HSE06": 0.36, "HISS": 0.71, "TASK": 0.31, "r²SCAN": 0.18}, {"member": "50%: a vacancy of Si, 7.4 Å into the Si₀.₅Ge₀.₅ from interface 1, the upper (001) face of Si₀.₅Ge₀.₅ under SiO₂ (at Si52, which was bonded to four Si), from the valence edge of Si₀.₅Ge₀.₅", "note": "In HSE06 these two charges are never the lowest together. In HSE06's charge +1 and −2 every held start rebonded, so that the defect left the site at which it was made, or spread into the glass. A level to a charge that stayed includes that rearrangement, which needn't be undone when the carrier returns. In r²SCAN charge 0 lies 0.61 eV lower, by its relaxation alone, once the defect has moved to a site nearby, which isn't counted here. In r²SCAN charge −1 lies 1.11 eV lower, by its relaxation alone, once the defect has moved to a site nearby, which isn't counted here. In HSE06's charge +1 the defect's rebonding has left Si74 short of a bond, about 6 Å away and 3.6 Å into the Si₀.₅Ge₀.₅ from interface 1, the upper (001) face of Si₀.₅Ge₀.₅ under SiO₂. In HSE06's charge +1 the defect's rebonding has left Ge79 short of a bond, about 5 Å away and 3.2 Å into the Si₀.₅Ge₀.₅ from interface 1, the upper (001) face of Si₀.₅Ge₀.₅ under SiO₂. In HSE06's charge −2 the defect's rebonding has left Ge50 short of a bond, about 5 Å away and 7.3 Å into the Si₀.₅Ge₀.₅ from interface 1, the upper (001) face of Si₀.₅Ge₀.₅ under SiO₂. In HSE06's charge −2 the defect's rebonding has left Ge69 short of a bond, about 6 Å away and 4.6 Å into the Si₀.₅Ge₀.₅ from interface 1, the upper (001) face of Si₀.₅Ge₀.₅ under SiO₂. A carrier on such an atom counts as staying at the defect, but the place given and the model of the images don't follow it there. A cell of twice the area moves HSE06's energy of charge +1 by +0.25 eV and −1 by +0.17 eV, so the values aren't converged to better than that.", "HSE06": 0.12, "HISS": 0.32, "TASK": 0.08, "r²SCAN": -0.06}], "agreement": {"margin": 0.05, "HISS against HSE06": {"on_each_member's_sign": {"agree": 3, "disagree": 0}, "on_each_pair's_order": {"agree": 2, "disagree": 0, "too_close_to_tell": 1}, "mean_difference": 0.24, "mean_absolute_difference_as_percent_of_the_mean_size": 72.0, "mean_absolute_difference_in_changes_between_members_as_percent_of_their_mean_size": 45.0}, "TASK against HSE06": {"on_each_member's_sign": {"agree": 3, "disagree": 0}, "on_each_pair's_order": {"agree": 3, "disagree": 0}, "mean_difference": -0.0767, "mean_absolute_difference_as_percent_of_the_mean_size": 23.0, "mean_absolute_difference_in_changes_between_members_as_percent_of_their_mean_size": 25.0}, "r²SCAN against HSE06": {"on_each_member's_sign": {"agree": 2, "disagree": 1}, "on_each_pair's_order": {"agree": 3, "disagree": 0}, "mean_difference": -0.173, "mean_absolute_difference_as_percent_of_the_mean_size": 52.0, "mean_absolute_difference_in_changes_between_members_as_percent_of_their_mean_size": 5.0}}}, {"quantity": "the level −1/−2, in eV over the valence edge that each member names", "methods_and_checks": ["Plane-wave PAW DFT, with waves that fade out about a cutoff of 510 eV and end at 561, the one k-point (¼, ¼, ¼) and 0.01 eV of Gaussian smearing. The meta-GGA r²SCAN and the screened hybrid HSE06 each relaxed all the atoms, at a fixed lattice. Each cell is a periodic stack of 200 to 350 atoms or so, and a charge's images are corrected for in a model of layered dielectrics. Each charge has the lowest form that a search found near that site with the charge kept at the defect. Where a level lies outside the stack's gap, one of its charges is only metastable, and may lie several eV over a form that gives its carrier to the bands. A layer's band edges are calculated apart, in the same functional on a k-mesh, and lined up by the potential at its inner atoms. They are the bulk material's, and lack a thin layer's confinement, though a monolayer's are those of the lone sheet. A crystal's have r²SCAN's shift from spin–orbit coupling, which nothing else has, and a glass's lie in the tails of its bands. Against 10 measured levels of dangling bonds at Si and SiC under SiO₂, HSE06 was 0.58 eV off on average (28% of the gap). That failed our check, as it did no better between like cases than predicting no change. On Si its +1/0 levels were on average 0.31 eV too low (28%), and its 0/−1 levels 0.13 eV too high (12%). On SiC those of a C adatom over a second-layer C, which may not be the measured centre, were 2.01 eV too high (62%). Against 46 measured levels of main-group defects in bulk crystals, placed in the middle of such stacks' channels, HSE06 gave a value for 43, and was 0.13 eV off on average (7% of the gap). That missed our marks, but beat predicting no change between like cases. Against 24 measured levels of transition metals placed likewise, HSE06 was 0.18 eV off on average (13% of the gap). That passed our check. Against 9 measured levels in insulators, which are less surely assigned, HSE06 gave a value for 7, and was 0.54 eV off on average (8% of the insulator's calculated gap), mostly too low. That missed our marks, but beat predicting no change between like cases. Against 36 measured valence offsets at insulators, HSE06 was 0.73 eV off on average (36% of their size), mostly too low. That missed our marks, but beat predicting no change between like cases. HSE06's isotropic hyperfine couplings were a median of 22% from 9 measured ones. That missed our marks, but beat predicting no change between like cases."], "members": [{"member": "0%: a vacancy of Si, 7.2 Å into the Si from interface 1, the upper (001) face of Si under SiO₂ (at Si52, which was bonded to four Si), from the valence edge of Si", "note": "In r²SCAN charge +2 lies 0.14 eV lower, by its relaxation alone, once the defect has moved to a site nearby, which isn't counted here. In r²SCAN charge +1 lies 0.13 eV lower, by its relaxation alone, once the defect has moved to a site nearby, which isn't counted here. In r²SCAN charge 0 lies 0.10 eV lower, by its relaxation alone, once the defect has moved to a site nearby, which isn't counted here. In HSE06's charge −1 a neighbouring Si has moved into the vacant site and left its own, which makes another defect. So a level between such a charge and another joins two different defects.", "HSE06": 0.95, "HISS": 1.35, "TASK": 0.84, "r²SCAN": 0.72}, {"member": "25%: a vacancy of Si, 7.3 Å into the Si₀.₇₅Ge₀.₂₅ from interface 1, the upper (001) face of Si₀.₇₅Ge₀.₂₅ under SiO₂ (at Si52, which was bonded to two Ge and two Si), from the valence edge of Si₀.₇₅Ge₀.₂₅", "note": "In r²SCAN charge +1 lies 0.10 eV lower, by its relaxation alone, once the defect has moved to a site nearby, which isn't counted here. A cell of twice the area moves HSE06's energy of charge +1 by +0.18 eV, 0 by +0.19 eV, −1 by +0.17 eV and −2 by +0.34 eV, so the values aren't converged to better than that.", "HSE06": 0.72, "HISS": 1.06, "TASK": 0.72, "r²SCAN": 0.52}, {"member": "50%: a vacancy of Si, 7.4 Å into the Si₀.₅Ge₀.₅ from interface 1, the upper (001) face of Si₀.₅Ge₀.₅ under SiO₂ (at Si52, which was bonded to four Si), from the valence edge of Si₀.₅Ge₀.₅", "note": "In HSE06 these two charges are never the lowest together. In HSE06's charge +1 and −2 every held start rebonded, so that the defect left the site at which it was made, or spread into the glass. A level to a charge that stayed includes that rearrangement, which needn't be undone when the carrier returns. In r²SCAN charge 0 lies 0.61 eV lower, by its relaxation alone, once the defect has moved to a site nearby, which isn't counted here. In r²SCAN charge −1 lies 1.11 eV lower, by its relaxation alone, once the defect has moved to a site nearby, which isn't counted here. In HSE06's charge +1 the defect's rebonding has left Si74 short of a bond, about 6 Å away and 3.6 Å into the Si₀.₅Ge₀.₅ from interface 1, the upper (001) face of Si₀.₅Ge₀.₅ under SiO₂. In HSE06's charge +1 the defect's rebonding has left Ge79 short of a bond, about 5 Å away and 3.2 Å into the Si₀.₅Ge₀.₅ from interface 1, the upper (001) face of Si₀.₅Ge₀.₅ under SiO₂. In HSE06's charge −2 the defect's rebonding has left Ge50 short of a bond, about 5 Å away and 7.3 Å into the Si₀.₅Ge₀.₅ from interface 1, the upper (001) face of Si₀.₅Ge₀.₅ under SiO₂. In HSE06's charge −2 the defect's rebonding has left Ge69 short of a bond, about 6 Å away and 4.6 Å into the Si₀.₅Ge₀.₅ from interface 1, the upper (001) face of Si₀.₅Ge₀.₅ under SiO₂. A carrier on such an atom counts as staying at the defect, but the place given and the model of the images don't follow it there. A cell of twice the area moves HSE06's energy of charge +1 by +0.25 eV and −1 by +0.17 eV, so the values aren't converged to better than that.", "HSE06": -0.57, "HISS": -0.24, "r²SCAN": -0.79}]}, {"quantity": "the formation energy of charge +2, in eV, with atoms exchanged with their elements and the Fermi level at the valence edge that each member names", "methods_and_checks": ["Plane-wave PAW DFT, with waves that fade out about a cutoff of 510 eV and end at 561, the one k-point (¼, ¼, ¼) and 0.01 eV of Gaussian smearing. The meta-GGA r²SCAN and the screened hybrid HSE06 each relaxed all the atoms, at a fixed lattice. Each cell is a periodic stack of 200 to 350 atoms or so, and a charge's images are corrected for in a model of layered dielectrics. Each charge has the lowest form that a search found near that site with the charge kept at the defect. Where a level lies outside the stack's gap, one of its charges is only metastable, and may lie several eV over a form that gives its carrier to the bands. A layer's band edges are calculated apart, in the same functional on a k-mesh, and lined up by the potential at its inner atoms. They are the bulk material's, and lack a thin layer's confinement, though a monolayer's are those of the lone sheet. A crystal's have r²SCAN's shift from spin–orbit coupling, which nothing else has, and a glass's lie in the tails of its bands. Against 10 measured levels of dangling bonds at Si and SiC under SiO₂, HSE06 was 0.58 eV off on average (28% of the gap). That failed our check, as it did no better between like cases than predicting no change. On Si its +1/0 levels were on average 0.31 eV too low (28%), and its 0/−1 levels 0.13 eV too high (12%). On SiC those of a C adatom over a second-layer C, which may not be the measured centre, were 2.01 eV too high (62%). Against 46 measured levels of main-group defects in bulk crystals, placed in the middle of such stacks' channels, HSE06 gave a value for 43, and was 0.13 eV off on average (7% of the gap). That missed our marks, but beat predicting no change between like cases. Against 24 measured levels of transition metals placed likewise, HSE06 was 0.18 eV off on average (13% of the gap). That passed our check. Against 9 measured levels in insulators, which are less surely assigned, HSE06 gave a value for 7, and was 0.54 eV off on average (8% of the insulator's calculated gap), mostly too low. That missed our marks, but beat predicting no change between like cases. Against 36 measured valence offsets at insulators, HSE06 was 0.73 eV off on average (36% of their size), mostly too low. That missed our marks, but beat predicting no change between like cases. HSE06's isotropic hyperfine couplings were a median of 22% from 9 measured ones. That missed our marks, but beat predicting no change between like cases."], "members": [{"member": "0%: a vacancy of Si, 7.2 Å into the Si from interface 1, the upper (001) face of Si under SiO₂ (at Si52, which was bonded to four Si), from the valence edge of Si", "note": "In r²SCAN charge +2 lies 0.14 eV lower, by its relaxation alone, once the defect has moved to a site nearby, which isn't counted here. In r²SCAN charge +1 lies 0.13 eV lower, by its relaxation alone, once the defect has moved to a site nearby, which isn't counted here. In r²SCAN charge 0 lies 0.10 eV lower, by its relaxation alone, once the defect has moved to a site nearby, which isn't counted here. In HSE06's charge −1 a neighbouring Si has moved into the vacant site and left its own, which makes another defect. So a level between such a charge and another joins two different defects.", "HSE06": 4.09, "HISS": 4.25, "r²SCAN": 4.17}, {"member": "25%: a vacancy of Si, 7.3 Å into the Si₀.₇₅Ge₀.₂₅ from interface 1, the upper (001) face of Si₀.₇₅Ge₀.₂₅ under SiO₂ (at Si52, which was bonded to two Ge and two Si), from the valence edge of Si₀.₇₅Ge₀.₂₅", "note": "In r²SCAN charge +1 lies 0.10 eV lower, by its relaxation alone, once the defect has moved to a site nearby, which isn't counted here. A cell of twice the area moves HSE06's energy of charge +1 by +0.18 eV, 0 by +0.19 eV, −1 by +0.17 eV and −2 by +0.34 eV, so the values aren't converged to better than that.", "HSE06": 3.83, "HISS": 4.1, "r²SCAN": 3.93}], "agreement": {"margin": 0.05, "all methods": {"on_each_member's_sign": {"agree": 2, "disagree": 0}, "on_each_pair's_order": {"agree": 1, "disagree": 0}}, "HISS against HSE06": {"on_each_member's_sign": {"agree": 2, "disagree": 0}, "on_each_pair's_order": {"agree": 1, "disagree": 0}, "mean_difference": 0.215, "mean_absolute_difference_as_percent_of_the_mean_size": 5.4, "mean_absolute_difference_in_changes_between_members_as_percent_of_their_mean_size": 42.3}, "r²SCAN against HSE06": {"on_each_member's_sign": {"agree": 2, "disagree": 0}, "on_each_pair's_order": {"agree": 1, "disagree": 0}, "mean_difference": 0.09, "mean_absolute_difference_as_percent_of_the_mean_size": 2.3, "mean_absolute_difference_in_changes_between_members_as_percent_of_their_mean_size": 7.7}}}, {"quantity": "the formation energy of charge +1, in eV, with atoms exchanged with their elements and the Fermi level at the valence edge that each member names", "methods_and_checks": ["Plane-wave PAW DFT, with waves that fade out about a cutoff of 510 eV and end at 561, the one k-point (¼, ¼, ¼) and 0.01 eV of Gaussian smearing. The meta-GGA r²SCAN and the screened hybrid HSE06 each relaxed all the atoms, at a fixed lattice. Each cell is a periodic stack of 200 to 350 atoms or so, and a charge's images are corrected for in a model of layered dielectrics. Each charge has the lowest form that a search found near that site with the charge kept at the defect. Where a level lies outside the stack's gap, one of its charges is only metastable, and may lie several eV over a form that gives its carrier to the bands. A layer's band edges are calculated apart, in the same functional on a k-mesh, and lined up by the potential at its inner atoms. They are the bulk material's, and lack a thin layer's confinement, though a monolayer's are those of the lone sheet. A crystal's have r²SCAN's shift from spin–orbit coupling, which nothing else has, and a glass's lie in the tails of its bands. Against 10 measured levels of dangling bonds at Si and SiC under SiO₂, HSE06 was 0.58 eV off on average (28% of the gap). That failed our check, as it did no better between like cases than predicting no change. On Si its +1/0 levels were on average 0.31 eV too low (28%), and its 0/−1 levels 0.13 eV too high (12%). On SiC those of a C adatom over a second-layer C, which may not be the measured centre, were 2.01 eV too high (62%). Against 46 measured levels of main-group defects in bulk crystals, placed in the middle of such stacks' channels, HSE06 gave a value for 43, and was 0.13 eV off on average (7% of the gap). That missed our marks, but beat predicting no change between like cases. Against 24 measured levels of transition metals placed likewise, HSE06 was 0.18 eV off on average (13% of the gap). That passed our check. Against 9 measured levels in insulators, which are less surely assigned, HSE06 gave a value for 7, and was 0.54 eV off on average (8% of the insulator's calculated gap), mostly too low. That missed our marks, but beat predicting no change between like cases. Against 36 measured valence offsets at insulators, HSE06 was 0.73 eV off on average (36% of their size), mostly too low. That missed our marks, but beat predicting no change between like cases. HSE06's isotropic hyperfine couplings were a median of 22% from 9 measured ones. That missed our marks, but beat predicting no change between like cases."], "members": [{"member": "0%: a vacancy of Si, 7.2 Å into the Si from interface 1, the upper (001) face of Si under SiO₂ (at Si52, which was bonded to four Si), from the valence edge of Si", "note": "In r²SCAN charge +2 lies 0.14 eV lower, by its relaxation alone, once the defect has moved to a site nearby, which isn't counted here. In r²SCAN charge +1 lies 0.13 eV lower, by its relaxation alone, once the defect has moved to a site nearby, which isn't counted here. In r²SCAN charge 0 lies 0.10 eV lower, by its relaxation alone, once the defect has moved to a site nearby, which isn't counted here. In HSE06's charge −1 a neighbouring Si has moved into the vacant site and left its own, which makes another defect. So a level between such a charge and another joins two different defects.", "HSE06": 3.97, "HISS": 4.22, "r²SCAN": 3.87}, {"member": "25%: a vacancy of Si, 7.3 Å into the Si₀.₇₅Ge₀.₂₅ from interface 1, the upper (001) face of Si₀.₇₅Ge₀.₂₅ under SiO₂ (at Si52, which was bonded to two Ge and two Si), from the valence edge of Si₀.₇₅Ge₀.₂₅", "note": "In r²SCAN charge +1 lies 0.10 eV lower, by its relaxation alone, once the defect has moved to a site nearby, which isn't counted here. A cell of twice the area moves HSE06's energy of charge +1 by +0.18 eV, 0 by +0.19 eV, −1 by +0.17 eV and −2 by +0.34 eV, so the values aren't converged to better than that.", "HSE06": 3.5, "HISS": 3.85, "r²SCAN": 3.46}, {"member": "50%: a vacancy of Si, 7.4 Å into the Si₀.₅Ge₀.₅ from interface 1, the upper (001) face of Si₀.₅Ge₀.₅ under SiO₂ (at Si52, which was bonded to four Si), from the valence edge of Si₀.₅Ge₀.₅", "note": "In HSE06's charge +1 and −2 every held start rebonded, so that the defect left the site at which it was made, or spread into the glass. A level to a charge that stayed includes that rearrangement, which needn't be undone when the carrier returns. In r²SCAN charge 0 lies 0.61 eV lower, by its relaxation alone, once the defect has moved to a site nearby, which isn't counted here. In r²SCAN charge −1 lies 1.11 eV lower, by its relaxation alone, once the defect has moved to a site nearby, which isn't counted here. In HSE06's charge +1 the defect's rebonding has left Si74 short of a bond, about 6 Å away and 3.6 Å into the Si₀.₅Ge₀.₅ from interface 1, the upper (001) face of Si₀.₅Ge₀.₅ under SiO₂. In HSE06's charge +1 the defect's rebonding has left Ge79 short of a bond, about 5 Å away and 3.2 Å into the Si₀.₅Ge₀.₅ from interface 1, the upper (001) face of Si₀.₅Ge₀.₅ under SiO₂. In HSE06's charge −2 the defect's rebonding has left Ge50 short of a bond, about 5 Å away and 7.3 Å into the Si₀.₅Ge₀.₅ from interface 1, the upper (001) face of Si₀.₅Ge₀.₅ under SiO₂. In HSE06's charge −2 the defect's rebonding has left Ge69 short of a bond, about 6 Å away and 4.6 Å into the Si₀.₅Ge₀.₅ from interface 1, the upper (001) face of Si₀.₅Ge₀.₅ under SiO₂. A carrier on such an atom counts as staying at the defect, but the place given and the model of the images don't follow it there. A cell of twice the area moves HSE06's energy of charge +1 by +0.25 eV and −1 by +0.17 eV, so the values aren't converged to better than that.", "HSE06": 2.78, "HISS": 3.32, "r²SCAN": 2.76}], "agreement": {"margin": 0.05, "all methods": {"on_each_member's_sign": {"agree": 3, "disagree": 0}, "on_each_pair's_order": {"agree": 3, "disagree": 0}}, "HISS against HSE06": {"on_each_member's_sign": {"agree": 3, "disagree": 0}, "on_each_pair's_order": {"agree": 3, "disagree": 0}, "mean_difference": 0.38, "mean_absolute_difference_as_percent_of_the_mean_size": 11.1, "mean_absolute_difference_in_changes_between_members_as_percent_of_their_mean_size": 24.4}, "r²SCAN against HSE06": {"on_each_member's_sign": {"agree": 3, "disagree": 0}, "on_each_pair's_order": {"agree": 3, "disagree": 0}, "mean_difference": -0.0533, "mean_absolute_difference_as_percent_of_the_mean_size": 1.6, "mean_absolute_difference_in_changes_between_members_as_percent_of_their_mean_size": 6.7}}}, {"quantity": "the formation energy of charge 0, in eV, with atoms exchanged with their elements", "methods_and_checks": ["Plane-wave PAW DFT, with waves that fade out about a cutoff of 510 eV and end at 561, the one k-point (¼, ¼, ¼) and 0.01 eV of Gaussian smearing. The meta-GGA r²SCAN and the screened hybrid HSE06 each relaxed all the atoms, at a fixed lattice. Each cell is a periodic stack of 200 to 350 atoms or so, and a charge's images are corrected for in a model of layered dielectrics. Each charge has the lowest form that a search found near that site with the charge kept at the defect. Where a level lies outside the stack's gap, one of its charges is only metastable, and may lie several eV over a form that gives its carrier to the bands. A layer's band edges are calculated apart, in the same functional on a k-mesh, and lined up by the potential at its inner atoms. They are the bulk material's, and lack a thin layer's confinement, though a monolayer's are those of the lone sheet. A crystal's have r²SCAN's shift from spin–orbit coupling, which nothing else has, and a glass's lie in the tails of its bands. Against 10 measured levels of dangling bonds at Si and SiC under SiO₂, HSE06 was 0.58 eV off on average (28% of the gap). That failed our check, as it did no better between like cases than predicting no change. On Si its +1/0 levels were on average 0.31 eV too low (28%), and its 0/−1 levels 0.13 eV too high (12%). On SiC those of a C adatom over a second-layer C, which may not be the measured centre, were 2.01 eV too high (62%). Against 46 measured levels of main-group defects in bulk crystals, placed in the middle of such stacks' channels, HSE06 gave a value for 43, and was 0.13 eV off on average (7% of the gap). That missed our marks, but beat predicting no change between like cases. Against 24 measured levels of transition metals placed likewise, HSE06 was 0.18 eV off on average (13% of the gap). That passed our check. Against 9 measured levels in insulators, which are less surely assigned, HSE06 gave a value for 7, and was 0.54 eV off on average (8% of the insulator's calculated gap), mostly too low. That missed our marks, but beat predicting no change between like cases. Against 36 measured valence offsets at insulators, HSE06 was 0.73 eV off on average (36% of their size), mostly too low. That missed our marks, but beat predicting no change between like cases. HSE06's isotropic hyperfine couplings were a median of 22% from 9 measured ones. That missed our marks, but beat predicting no change between like cases."], "members": [{"member": "0%: a vacancy of Si, 7.2 Å into the Si from interface 1, the upper (001) face of Si under SiO₂ (at Si52, which was bonded to four Si), from the valence edge of Si", "note": "In r²SCAN charge +2 lies 0.14 eV lower, by its relaxation alone, once the defect has moved to a site nearby, which isn't counted here. In r²SCAN charge +1 lies 0.13 eV lower, by its relaxation alone, once the defect has moved to a site nearby, which isn't counted here. In r²SCAN charge 0 lies 0.10 eV lower, by its relaxation alone, once the defect has moved to a site nearby, which isn't counted here. In HSE06's charge −1 a neighbouring Si has moved into the vacant site and left its own, which makes another defect. So a level between such a charge and another joins two different defects.", "HSE06": 4.2, "HISS": 4.77, "r²SCAN": 3.96}, {"member": "25%: a vacancy of Si, 7.3 Å into the Si₀.₇₅Ge₀.₂₅ from interface 1, the upper (001) face of Si₀.₇₅Ge₀.₂₅ under SiO₂ (at Si52, which was bonded to two Ge and two Si), from the valence edge of Si₀.₇₅Ge₀.₂₅", "note": "In r²SCAN charge +1 lies 0.10 eV lower, by its relaxation alone, once the defect has moved to a site nearby, which isn't counted here. A cell of twice the area moves HSE06's energy of charge +1 by +0.18 eV, 0 by +0.19 eV, −1 by +0.17 eV and −2 by +0.34 eV, so the values aren't converged to better than that.", "HSE06": 3.48, "HISS": 3.93, "r²SCAN": 3.29}, {"member": "50%: a vacancy of Si, 7.4 Å into the Si₀.₅Ge₀.₅ from interface 1, the upper (001) face of Si₀.₅Ge₀.₅ under SiO₂ (at Si52, which was bonded to four Si), from the valence edge of Si₀.₅Ge₀.₅", "note": "In HSE06's charge +1 and −2 every held start rebonded, so that the defect left the site at which it was made, or spread into the glass. A level to a charge that stayed includes that rearrangement, which needn't be undone when the carrier returns. In r²SCAN charge 0 lies 0.61 eV lower, by its relaxation alone, once the defect has moved to a site nearby, which isn't counted here. In r²SCAN charge −1 lies 1.11 eV lower, by its relaxation alone, once the defect has moved to a site nearby, which isn't counted here. In HSE06's charge +1 the defect's rebonding has left Si74 short of a bond, about 6 Å away and 3.6 Å into the Si₀.₅Ge₀.₅ from interface 1, the upper (001) face of Si₀.₅Ge₀.₅ under SiO₂. In HSE06's charge +1 the defect's rebonding has left Ge79 short of a bond, about 5 Å away and 3.2 Å into the Si₀.₅Ge₀.₅ from interface 1, the upper (001) face of Si₀.₅Ge₀.₅ under SiO₂. In HSE06's charge −2 the defect's rebonding has left Ge50 short of a bond, about 5 Å away and 7.3 Å into the Si₀.₅Ge₀.₅ from interface 1, the upper (001) face of Si₀.₅Ge₀.₅ under SiO₂. In HSE06's charge −2 the defect's rebonding has left Ge69 short of a bond, about 6 Å away and 4.6 Å into the Si₀.₅Ge₀.₅ from interface 1, the upper (001) face of Si₀.₅Ge₀.₅ under SiO₂. A carrier on such an atom counts as staying at the defect, but the place given and the model of the images don't follow it there. A cell of twice the area moves HSE06's energy of charge +1 by +0.25 eV and −1 by +0.17 eV, so the values aren't converged to better than that.", "HSE06": 3.81, "HISS": 4.46, "r²SCAN": 3.63}], "agreement": {"margin": 0.05, "all methods": {"on_each_member's_sign": {"agree": 3, "disagree": 0}, "on_each_pair's_order": {"agree": 3, "disagree": 0}}, "HISS against HSE06": {"on_each_member's_sign": {"agree": 3, "disagree": 0}, "on_each_pair's_order": {"agree": 3, "disagree": 0}, "mean_difference": 0.557, "mean_absolute_difference_as_percent_of_the_mean_size": 14.5, "mean_absolute_difference_in_changes_between_members_as_percent_of_their_mean_size": 27.8}, "r²SCAN against HSE06": {"on_each_member's_sign": {"agree": 3, "disagree": 0}, "on_each_pair's_order": {"agree": 3, "disagree": 0}, "mean_difference": -0.203, "mean_absolute_difference_as_percent_of_the_mean_size": 5.3, "mean_absolute_difference_in_changes_between_members_as_percent_of_their_mean_size": 8.3}}}, {"quantity": "the formation energy of charge −1, in eV, with atoms exchanged with their elements and the Fermi level at the valence edge that each member names", "methods_and_checks": ["Plane-wave PAW DFT, with waves that fade out about a cutoff of 510 eV and end at 561, the one k-point (¼, ¼, ¼) and 0.01 eV of Gaussian smearing. The meta-GGA r²SCAN and the screened hybrid HSE06 each relaxed all the atoms, at a fixed lattice. Each cell is a periodic stack of 200 to 350 atoms or so, and a charge's images are corrected for in a model of layered dielectrics. Each charge has the lowest form that a search found near that site with the charge kept at the defect. Where a level lies outside the stack's gap, one of its charges is only metastable, and may lie several eV over a form that gives its carrier to the bands. A layer's band edges are calculated apart, in the same functional on a k-mesh, and lined up by the potential at its inner atoms. They are the bulk material's, and lack a thin layer's confinement, though a monolayer's are those of the lone sheet. A crystal's have r²SCAN's shift from spin–orbit coupling, which nothing else has, and a glass's lie in the tails of its bands. Against 10 measured levels of dangling bonds at Si and SiC under SiO₂, HSE06 was 0.58 eV off on average (28% of the gap). That failed our check, as it did no better between like cases than predicting no change. On Si its +1/0 levels were on average 0.31 eV too low (28%), and its 0/−1 levels 0.13 eV too high (12%). On SiC those of a C adatom over a second-layer C, which may not be the measured centre, were 2.01 eV too high (62%). Against 46 measured levels of main-group defects in bulk crystals, placed in the middle of such stacks' channels, HSE06 gave a value for 43, and was 0.13 eV off on average (7% of the gap). That missed our marks, but beat predicting no change between like cases. Against 24 measured levels of transition metals placed likewise, HSE06 was 0.18 eV off on average (13% of the gap). That passed our check. Against 9 measured levels in insulators, which are less surely assigned, HSE06 gave a value for 7, and was 0.54 eV off on average (8% of the insulator's calculated gap), mostly too low. That missed our marks, but beat predicting no change between like cases. Against 36 measured valence offsets at insulators, HSE06 was 0.73 eV off on average (36% of their size), mostly too low. That missed our marks, but beat predicting no change between like cases. HSE06's isotropic hyperfine couplings were a median of 22% from 9 measured ones. That missed our marks, but beat predicting no change between like cases."], "members": [{"member": "0%: a vacancy of Si, 7.2 Å into the Si from interface 1, the upper (001) face of Si under SiO₂ (at Si52, which was bonded to four Si), from the valence edge of Si", "note": "In r²SCAN charge +2 lies 0.14 eV lower, by its relaxation alone, once the defect has moved to a site nearby, which isn't counted here. In r²SCAN charge +1 lies 0.13 eV lower, by its relaxation alone, once the defect has moved to a site nearby, which isn't counted here. In r²SCAN charge 0 lies 0.10 eV lower, by its relaxation alone, once the defect has moved to a site nearby, which isn't counted here. In HSE06's charge −1 a neighbouring Si has moved into the vacant site and left its own, which makes another defect. So a level between such a charge and another joins two different defects.", "HSE06": 4.72, "HISS": 5.46, "r²SCAN": 4.32}, {"member": "25%: a vacancy of Si, 7.3 Å into the Si₀.₇₅Ge₀.₂₅ from interface 1, the upper (001) face of Si₀.₇₅Ge₀.₂₅ under SiO₂ (at Si52, which was bonded to two Ge and two Si), from the valence edge of Si₀.₇₅Ge₀.₂₅", "note": "In r²SCAN charge +1 lies 0.10 eV lower, by its relaxation alone, once the defect has moved to a site nearby, which isn't counted here. A cell of twice the area moves HSE06's energy of charge +1 by +0.18 eV, 0 by +0.19 eV, −1 by +0.17 eV and −2 by +0.34 eV, so the values aren't converged to better than that.", "HSE06": 3.84, "HISS": 4.64, "r²SCAN": 3.47}, {"member": "50%: a vacancy of Si, 7.4 Å into the Si₀.₅Ge₀.₅ from interface 1, the upper (001) face of Si₀.₅Ge₀.₅ under SiO₂ (at Si52, which was bonded to four Si), from the valence edge of Si₀.₅Ge₀.₅", "note": "In HSE06's charge +1 and −2 every held start rebonded, so that the defect left the site at which it was made, or spread into the glass. A level to a charge that stayed includes that rearrangement, which needn't be undone when the carrier returns. In r²SCAN charge 0 lies 0.61 eV lower, by its relaxation alone, once the defect has moved to a site nearby, which isn't counted here. In r²SCAN charge −1 lies 1.11 eV lower, by its relaxation alone, once the defect has moved to a site nearby, which isn't counted here. In HSE06's charge +1 the defect's rebonding has left Si74 short of a bond, about 6 Å away and 3.6 Å into the Si₀.₅Ge₀.₅ from interface 1, the upper (001) face of Si₀.₅Ge₀.₅ under SiO₂. In HSE06's charge +1 the defect's rebonding has left Ge79 short of a bond, about 5 Å away and 3.2 Å into the Si₀.₅Ge₀.₅ from interface 1, the upper (001) face of Si₀.₅Ge₀.₅ under SiO₂. In HSE06's charge −2 the defect's rebonding has left Ge50 short of a bond, about 5 Å away and 7.3 Å into the Si₀.₅Ge₀.₅ from interface 1, the upper (001) face of Si₀.₅Ge₀.₅ under SiO₂. In HSE06's charge −2 the defect's rebonding has left Ge69 short of a bond, about 6 Å away and 4.6 Å into the Si₀.₅Ge₀.₅ from interface 1, the upper (001) face of Si₀.₅Ge₀.₅ under SiO₂. A carrier on such an atom counts as staying at the defect, but the place given and the model of the images don't follow it there. A cell of twice the area moves HSE06's energy of charge +1 by +0.25 eV and −1 by +0.17 eV, so the values aren't converged to better than that.", "HSE06": 3.93, "HISS": 4.78, "r²SCAN": 3.57}], "agreement": {"margin": 0.05, "all methods": {"on_each_member's_sign": {"agree": 3, "disagree": 0}, "on_each_pair's_order": {"agree": 3, "disagree": 0}}, "HISS against HSE06": {"on_each_member's_sign": {"agree": 3, "disagree": 0}, "on_each_pair's_order": {"agree": 3, "disagree": 0}, "mean_difference": 0.797, "mean_absolute_difference_as_percent_of_the_mean_size": 19.1, "mean_absolute_difference_in_changes_between_members_as_percent_of_their_mean_size": 12.5}, "r²SCAN against HSE06": {"on_each_member's_sign": {"agree": 3, "disagree": 0}, "on_each_pair's_order": {"agree": 3, "disagree": 0}, "mean_difference": -0.377, "mean_absolute_difference_as_percent_of_the_mean_size": 9.0, "mean_absolute_difference_in_changes_between_members_as_percent_of_their_mean_size": 4.5}}}, {"quantity": "the formation energy of charge −2, in eV, with atoms exchanged with their elements and the Fermi level at the valence edge that each member names", "methods_and_checks": ["Plane-wave PAW DFT, with waves that fade out about a cutoff of 510 eV and end at 561, the one k-point (¼, ¼, ¼) and 0.01 eV of Gaussian smearing. The meta-GGA r²SCAN and the screened hybrid HSE06 each relaxed all the atoms, at a fixed lattice. Each cell is a periodic stack of 200 to 350 atoms or so, and a charge's images are corrected for in a model of layered dielectrics. Each charge has the lowest form that a search found near that site with the charge kept at the defect. Where a level lies outside the stack's gap, one of its charges is only metastable, and may lie several eV over a form that gives its carrier to the bands. A layer's band edges are calculated apart, in the same functional on a k-mesh, and lined up by the potential at its inner atoms. They are the bulk material's, and lack a thin layer's confinement, though a monolayer's are those of the lone sheet. A crystal's have r²SCAN's shift from spin–orbit coupling, which nothing else has, and a glass's lie in the tails of its bands. Against 10 measured levels of dangling bonds at Si and SiC under SiO₂, HSE06 was 0.58 eV off on average (28% of the gap). That failed our check, as it did no better between like cases than predicting no change. On Si its +1/0 levels were on average 0.31 eV too low (28%), and its 0/−1 levels 0.13 eV too high (12%). On SiC those of a C adatom over a second-layer C, which may not be the measured centre, were 2.01 eV too high (62%). Against 46 measured levels of main-group defects in bulk crystals, placed in the middle of such stacks' channels, HSE06 gave a value for 43, and was 0.13 eV off on average (7% of the gap). That missed our marks, but beat predicting no change between like cases. Against 24 measured levels of transition metals placed likewise, HSE06 was 0.18 eV off on average (13% of the gap). That passed our check. Against 9 measured levels in insulators, which are less surely assigned, HSE06 gave a value for 7, and was 0.54 eV off on average (8% of the insulator's calculated gap), mostly too low. That missed our marks, but beat predicting no change between like cases. Against 36 measured valence offsets at insulators, HSE06 was 0.73 eV off on average (36% of their size), mostly too low. That missed our marks, but beat predicting no change between like cases. HSE06's isotropic hyperfine couplings were a median of 22% from 9 measured ones. That missed our marks, but beat predicting no change between like cases."], "members": [{"member": "0%: a vacancy of Si, 7.2 Å into the Si from interface 1, the upper (001) face of Si under SiO₂ (at Si52, which was bonded to four Si), from the valence edge of Si", "note": "In r²SCAN charge +2 lies 0.14 eV lower, by its relaxation alone, once the defect has moved to a site nearby, which isn't counted here. In r²SCAN charge +1 lies 0.13 eV lower, by its relaxation alone, once the defect has moved to a site nearby, which isn't counted here. In r²SCAN charge 0 lies 0.10 eV lower, by its relaxation alone, once the defect has moved to a site nearby, which isn't counted here. In HSE06's charge −1 a neighbouring Si has moved into the vacant site and left its own, which makes another defect. So a level between such a charge and another joins two different defects.", "HSE06": 5.67, "HISS": 6.8, "r²SCAN": 5.04}, {"member": "25%: a vacancy of Si, 7.3 Å into the Si₀.₇₅Ge₀.₂₅ from interface 1, the upper (001) face of Si₀.₇₅Ge₀.₂₅ under SiO₂ (at Si52, which was bonded to two Ge and two Si), from the valence edge of Si₀.₇₅Ge₀.₂₅", "note": "In r²SCAN charge +1 lies 0.10 eV lower, by its relaxation alone, once the defect has moved to a site nearby, which isn't counted here. A cell of twice the area moves HSE06's energy of charge +1 by +0.18 eV, 0 by +0.19 eV, −1 by +0.17 eV and −2 by +0.34 eV, so the values aren't converged to better than that.", "HSE06": 4.56, "HISS": 5.7, "r²SCAN": 4.0}, {"member": "50%: a vacancy of Si, 7.4 Å into the Si₀.₅Ge₀.₅ from interface 1, the upper (001) face of Si₀.₅Ge₀.₅ under SiO₂ (at Si52, which was bonded to four Si), from the valence edge of Si₀.₅Ge₀.₅", "note": "In HSE06's charge +1 and −2 every held start rebonded, so that the defect left the site at which it was made, or spread into the glass. A level to a charge that stayed includes that rearrangement, which needn't be undone when the carrier returns. In r²SCAN charge 0 lies 0.61 eV lower, by its relaxation alone, once the defect has moved to a site nearby, which isn't counted here. In r²SCAN charge −1 lies 1.11 eV lower, by its relaxation alone, once the defect has moved to a site nearby, which isn't counted here. In HSE06's charge +1 the defect's rebonding has left Si74 short of a bond, about 6 Å away and 3.6 Å into the Si₀.₅Ge₀.₅ from interface 1, the upper (001) face of Si₀.₅Ge₀.₅ under SiO₂. In HSE06's charge +1 the defect's rebonding has left Ge79 short of a bond, about 5 Å away and 3.2 Å into the Si₀.₅Ge₀.₅ from interface 1, the upper (001) face of Si₀.₅Ge₀.₅ under SiO₂. In HSE06's charge −2 the defect's rebonding has left Ge50 short of a bond, about 5 Å away and 7.3 Å into the Si₀.₅Ge₀.₅ from interface 1, the upper (001) face of Si₀.₅Ge₀.₅ under SiO₂. In HSE06's charge −2 the defect's rebonding has left Ge69 short of a bond, about 6 Å away and 4.6 Å into the Si₀.₅Ge₀.₅ from interface 1, the upper (001) face of Si₀.₅Ge₀.₅ under SiO₂. A carrier on such an atom counts as staying at the defect, but the place given and the model of the images don't follow it there. A cell of twice the area moves HSE06's energy of charge +1 by +0.25 eV and −1 by +0.17 eV, so the values aren't converged to better than that.", "HSE06": 3.36, "HISS": 4.54, "r²SCAN": 2.78}], "agreement": {"margin": 0.05, "all methods": {"on_each_member's_sign": {"agree": 3, "disagree": 0}, "on_each_pair's_order": {"agree": 3, "disagree": 0}}, "HISS against HSE06": {"on_each_member's_sign": {"agree": 3, "disagree": 0}, "on_each_pair's_order": {"agree": 3, "disagree": 0}, "mean_difference": 1.15, "mean_absolute_difference_as_percent_of_the_mean_size": 25.4, "mean_absolute_difference_in_changes_between_members_as_percent_of_their_mean_size": 2.2}, "r²SCAN against HSE06": {"on_each_member's_sign": {"agree": 3, "disagree": 0}, "on_each_pair's_order": {"agree": 3, "disagree": 0}, "mean_difference": -0.59, "mean_absolute_difference_as_percent_of_the_mean_size": 13.0, "mean_absolute_difference_in_changes_between_members_as_percent_of_their_mean_size": 3.0}}}]}